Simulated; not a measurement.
{"formula": "Ba2Fe6O11", "space_group": "Pnnm", "property": "band gap", "method": {"name": "HSE06, without phonons or spin–orbit coupling", "program": "dft", "known_error": "In our tests on 44 magnetic insulators of 3d metals, HSE06 missed the measured gap, mostly an edge of absorption, by 0.7 eV on average, and was usually too wide."}, "notes": ["Excitations within a partly filled d shell can absorb light far below this gap.", "Coordinates of k are in the reciprocal axes of the conventional cell.", "The remaining notes are on the crystal's structure and ground state.", "r²SCAN+U can choose the wrong magnetic order, or give one to a crystal that really has none."], "caution": "The crystal's structure or ground state is in some doubt; see the notes after the results.", "values": {"band_gap_eV": 3.19, "gap_type": "direct", "valence_top_at": "zone-boundary point k = (0.5, 0, 0.5)", "conduction_bottom_at": "zone-boundary point k = (0.5, 0, 0.5)", "least_direct_gap_eV": 3.19, "sizes_of_the_largest_moments_within_atomic_spheres_μB": {"Fe": 4.04, "O": 0.14}}, "structure": {"cell": {"a": 5.193, "b": 23.08, "c": 8.928}, "sites": [["Ba", "4g", 0.0318, 0.1541, 0], ["Ba", "4g", 0.3891, 0.6402, 0], ["Fe", "2a", 0, 0, 0], ["Fe", "2c", 0, 0.5, 0], ["Fe", "4e", 0, 0, 0.3317], ["Fe", "8h", 0.0082, 0.4265, 0.3222], ["Fe", "8h", 0.1145, 0.2858, 0.2062], ["O", "4g", 0.0621, 0.2962, 0], ["O", "4g", 0.3232, 0.0546, 0], ["O", "4g", 0.33, 0.455, 0], ["O", "8h", 0.0115, 0.6537, 0.3202], ["O", "8h", 0.0291, 0.7856, 0.2621], ["O", "8h", 0.1457, 0.9496, 0.1632], ["O", "8h", 0.1797, 0.5487, 0.1579]], "relaxed_in": "r²SCAN+U (U = 2.5 eV on Fe)", "starting_structure": "a calculated one from the Materials Project"}, "ground_state": {"method": "r²SCAN+U", "program": "dft", "energy_above_hull_meV_per_atom": 10, "band_gap_eV": 2.2, "magnetic_order": "antiferromagnetic"}, "notes_on_the_results": {"notes": ["The valence bands are as high at a point near k = (0.29, 0.17, 0), to within 0.01 eV.", "The remaining notes are on the crystal's structure and ground state.", "A non-collinear magnetic order, of which none was calculated, is likely to be lower.", "In its magnetic order, a distortion shifts atoms by up to 0.03 Å, which is averaged out in the structure that is given."]}, "run_times": {"this_property": ["HSE06 single point with band energies (76 atoms, 6 k-points, bands at 2 k-points, spin-polarised): 2.7 min on 32 vCPUs (AMD EPYC)."]}}